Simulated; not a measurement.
{"formula": "Mn3IrSi", "space_group": "P2_13", "property": "Bader charges", "method": {"name": "r²SCAN, with Bader's analysis of the density", "program": "our DFT code", "known_error": "In our tests on over 100 crystals, our DFT code's and VASP's mean charges of an element differed by 0.01 e in the median, and by about 0.3 e at most, in perchlorates, where our DFT code's match a calculation with all the electrons."}, "notes": ["Sites are numbered by element in the order of the structure's list, and are given only where an element's atoms differ by 0.05 e or more.", "A range is over the atoms of one site, which the magnetic order or its distortion makes unlike.", "A Bader charge is not an oxidation state: in a salt it's usually smaller, and in an alloy it also counts how the atoms share the space.", "Our own script averages the atoms' charges, and gives any maximum of the density on a bond between two like atoms of a non-metal or metalloid to those atoms.", "Electrons between the atoms, as in an electride, count as an atom's unless the density has a maximum there.", "The values leave out spin–orbit coupling.", "The remaining notes are on the crystal's structure and ground state.", "r²SCAN can give a metal moments that are too large, or that the real one lacks, and can choose the wrong order.", "r²SCAN's large moments on Mn made several metals' volumes over 5% too large in our tests."], "caution": "The crystal's structure or ground state is in some doubt; see the notes after the results.", "values": {"mean_charges_e": {"Mn": 0.56, "Ir": -2.07, "Si": 0.39}, "charges_of_unlike_sites_e": {"Mn": {"from": 0.54, "to": 0.6}}, "mean_basin_volumes_Å3": {"Mn": 12.0, "Ir": 21.3, "Si": 12.0}}, "structure": {"cell": {"a": 6.526}, "sites": [["Mn", "12b", 0.0439, 0.1308, 0.7946], ["Ir", "4a", 0.5671, 0.5671, 0.5671], ["Si", "4a", 0.1863, 0.1863, 0.1863]], "relaxed_in": "r²SCAN", "starting_structure": "a calculated one from the Materials Project"}, "ground_state": {"method": "r²SCAN", "program": "our DFT code", "energy_above_hull_meV_per_atom": 0, "magnetic_order": "ferrimagnetic", "kind_of_order_is_decided_in_this_method": false}, "notes_on_the_results": {"notes": ["The remaining notes are on the crystal's structure and ground state.", "The magnetic order is undecided, since the lowest states are too close to rank with confidence.", "A non-collinear magnetic order, of which none was calculated, is likely to be lower.", "In its magnetic order, a distortion strains the crystal by up to 1.6% and shifts atoms by up to 0.07 Å, which is averaged out in the structure that is given."]}, "run_times": {"this_property": ["Our DFT code, r²SCAN single point with Bader charges (20 atoms, 320 k-points, spin-polarised): 2.4 min on 16 vCPUs (AMD EPYC)."]}}